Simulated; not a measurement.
{"material": "an amorphous solid of 64.0% SiO₂, 36.0% Li₂O by moles", "nominal_atomic_percent": {"Li": 24.0, "O": 54.67, "Si": 21.33}, "how_its_cells_were_made": "The learned potential PET-MAD-S 1.6 cooled 6 melts of about 100 atoms (starting temperature 3400 to 4400 K) at 93 to 120 K/ps, with its pressure corrected to DFT's, to 45% of their starting temperature, and then to 300 K in a few ps. VASP, in r²SCAN+rVV10 without spin, then relaxed each glass's atoms and volume at 0 K. Springs kept the hot anions from pairing. So fast a quench leaves more disorder than a real glass has, and the composition may really crystallise or unmix.", "cell": "Number 6 of 6. One cell's values scatter about the glass's.", "atoms_in_the_cell": {"Li": 24, "O": 54, "Si": 21}, "structure": {"method": "A learned potential's quench, last relaxed in r²SCAN+rVV10 by our DFT code.", "cubic_cell_side_angstrom": 10.403, "positions_angstrom": {"Li": [[4.43, 5.31, 5.72], [9.72, 4.8, 4.8], [1.1, 9.07, 2.76], [6.11, 3.13, 8.56], [2.23, 3.51, 0.41], [3.41, 5.92, 1.1], [1.18, 5.88, 9.79], [0.85, 2.64, 8.49], [7.53, 4.3, 6.61], [5.15, 3.27, 3.4], [9.57, 7.14, 6.52], [5.28, 1.26, 0.42], [2.28, 1.14, 9.79], [4.61, 0.5, 4.64], [10.13, 4.01, 0.97], [8.14, 4.71, 2.48], [2.61, 7.26, 7.09], [6.03, 6.19, 2.13], [7.33, 2.45, 1.19], [1.39, 5.14, 7.06], [2.27, 3.45, 4.86], [8.91, 1.86, 9.7], [6.54, 9.51, 6.14], [7.75, 1.59, 6.96]], "O": [[7.98, 0.61, 4.45], [9.56, 1.93, 2.82], [1.75, 1.55, 2.83], [3.8, 8.17, 0.24], [5.63, 9.72, 1.36], [5.17, 9.23, 4.86], [8.11, 9.34, 2.45], [3.4, 5.56, 7.24], [8.85, 8.0, 8.37], [7.18, 2.96, 3.08], [4.14, 3.48, 5.31], [7.92, 8.37, 4.9], [10.15, 8.12, 0.28], [1.62, 5.31, 1.17], [3.13, 9.8, 2.28], [1.84, 4.22, 8.9], [4.68, 4.7, 1.96], [5.82, 6.68, 4.96], [0.18, 10.34, 1.49], [10.09, 9.44, 6.79], [1.99, 7.29, 8.89], [0.33, 1.32, 5.48], [4.65, 7.65, 2.7], [0.69, 3.83, 6.02], [7.59, 0.71, 0.49], [8.53, 3.56, 0.25], [10.21, 9.53, 4.22], [1.95, 1.16, 7.98], [4.13, 1.02, 6.45], [9.71, 10.3, 9.28], [3.33, 7.25, 4.92], [1.17, 7.18, 3.17], [7.56, 6.37, 3.07], [8.34, 5.89, 5.64], [9.49, 2.3, 7.65], [7.63, 10.24, 7.49], [2.09, 9.84, 5.87], [3.4, 1.57, 0.72], [10.01, 4.85, 2.81], [3.48, 9.36, 8.11], [2.02, 5.13, 3.91], [4.12, 4.96, 9.87], [6.28, 2.59, 6.67], [7.33, 4.54, 8.41], [1.79, 9.68, 10.05], [4.17, 3.16, 8.0], [0.99, 6.75, 5.92], [8.79, 2.98, 5.18], [4.41, 1.55, 3.2], [8.97, 5.99, 10.02], [5.8, 2.94, 0.07], [0.62, 2.34, 0.54], [6.6, 5.38, 0.42], [7.52, 8.34, 0.18]], "Si": [[4.3, 8.86, 1.64], [3.37, 4.52, 8.46], [0.23, 9.63, 0.04], [0.41, 1.53, 1.9], [8.79, 7.57, 9.95], [5.28, 4.36, 0.52], [8.97, 9.6, 7.96], [1.01, 5.56, 2.61], [1.86, 6.64, 4.6], [7.27, 9.69, 1.1], [7.48, 6.74, 4.6], [0.51, 10.15, 5.61], [2.78, 8.55, 9.38], [2.88, 0.21, 7.15], [8.55, 9.56, 3.97], [4.77, 7.8, 4.37], [8.3, 2.14, 3.85], [7.84, 4.77, 9.88], [4.69, 2.6, 6.52], [3.24, 1.11, 2.24], [10.08, 2.62, 6.2]]}}, "density": {"method": "The volume that VASP's r²SCAN+rVV10 gave after the learned potential's quench.", "known_error": "It was 4% from the measured density (root mean square) in 45 oxide glasses and dense films.", "g_per_cm3": 2.39}, "thermal_conductivity": {"method": "Calculated by the harmonic theory of Allen and Feldman, in r²SCAN+rVV10 without spin, by our plane-wave PAW DFT code. That relaxed the cell's atoms again at its volume, to 0.003 eV/Å, and found its force constants by perturbation theory, at 500 eV and Γ. They were interpolated to 4×4×4 wavevectors, with the long-ranged forces of the Born charges. A mode's diffusivity sums its couplings to the others by the heat flux, and we gave that sum's delta function a Gaussian's standard deviation of 1.4 meV, which is four spacings of the lower half of the modes. The modes have Bose–Einstein statistics, and the structure is frozen at every temperature. Anharmonicity, the long free paths of sound waves, any electrons' heat and a film's interfaces are left out.", "known_error": "It usually reads low, and it failed its check on films. For about 55 bulk oxide glasses at room temperature, it gave a median 0.8 of the measured value, and 0.65 to 1.1 for eight in ten. About a quarter of those were measured as diffusivities, which we multiplied by our own heat capacities. For 19 oxide and nitride films the median was 0.8 too, but that range was 0.5 to 1.6, and it predicted the changes between one laboratory's films no better than assuming none. In–Zn and In–Ga–Zn oxides read 0.45 to 0.75, and no oxide of Hf or Zr could be checked. Other temperatures are nearly unchecked, and the cold values can be much lower still, as Si₃N₄'s was at 100 K.", "at_300_k_w_per_m_k": 1.04, "along_x_y_and_z_at_300_k_w_per_m_k": [1.09, 1.02, 1.01], "by_temperature_w_per_m_k": {"100 K": 0.476, "150 K": 0.693, "200 K": 0.849, "250 K": 0.959, "300 K": 1.04, "400 K": 1.14, "500 K": 1.21, "600 K": 1.25}}, "dielectric_response": {"method": "Perturbation theory in r²SCAN+rVV10 by our DFT code, on a shifted 2×2×2 mesh, with the ions' part from the harmonic modes at Γ. One soft mode can dominate that part in a cell.", "known_error": "These weren't themselves checked against measurements. In 356 oxide cells both constants were a median 2% above those of a method in VASP, whose static constant erred by about 25% against measured oxides. That one was 1.6 to 1.8 times too high for five of nine films with much La or Zr, and only 0.4 to 0.6 of the four highest measured constants, those of Nb₂O₅, SrTa₂O₆, LaLuO₃ and a bismuth borate.", "electronic_dielectric_constant": 2.42, "static_dielectric_constant": 6.68, "mean_born_charges_e": {"Li": 1.05, "O": -1.64, "Si": 3.01}}, "run_times": ["r²SCAN+rVV10 relaxation, perturbation theory with a field and Allen–Feldman sums in our DFT code (99 atoms): 340 s on 16 vCPUs (AMD EPYC)."]}